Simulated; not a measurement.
{"formula": "InSbTe2", "space_group": "R3m", "property": "band gap", "method": {"name": "HSE06, without phonons or spin–orbit coupling, but for the values that name the coupling", "program": "dft", "known_error": "In our tests HSE06 closed several narrow gaps, of up to 0.3 eV, and an optical one of 0.75 eV. A zero can also be false where the real crystal has a lower symmetry."}, "notes": ["The calculation keeps the crystal's symmetry, so it could miss a gap that needs orbitals or charges to order, or atoms to pair."], "values": {"band_gap_eV": 0.0, "band_gap_with_spin_orbit_eV": 0.0}, "structure": {"cell": {"a": 4.329, "c": 24.197}, "sites": [["In", "3a", 0, 0, 0], ["Sb", "3a", 0, 0, 0.1735], ["Te", "3a", 0, 0, 0.5848], ["Te", "3a", 0, 0, 0.7681]], "relaxed_in": "r²SCAN+rVV10", "starting_structure": "a calculated one from the Alexandria database"}, "ground_state": {"method": "r²SCAN+rVV10", "program": "dft", "energy_above_hull_meV_per_atom": 135, "band_gap_eV": 0.0, "band_gap_with_spin_orbit_eV": 0.0, "magnetic_order": "none"}, "notes_on_the_results": {"notes": ["The valence and conduction bands overlap, by at least 0.16 eV.", "When HSE06 is made self-consistent with spin–orbit coupling, any gap is still under 0.05 eV.", "The remaining notes are on the crystal's structure and ground state.", "Another structure of this formula, one built by analogy with a form of TlSbTe₂, in space group R-3m, lies 47 meV per atom below the crystal."]}, "run_times": {"this_property": ["HSE06 single point with band energies (4 atoms, 196 k-points, bands at 9 k-points): 2.4 min on 16 vCPUs (AMD EPYC).", "HSE06+SOC single point with band energies (4 atoms, 196 k-points, bands at 2 k-points): 3.7 min on 16 vCPUs (AMD EPYC).", "Together these used 97 vCPU-minutes."]}}